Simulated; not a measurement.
{"formula": "Ni5Pt4", "space_group": "C2/m", "property": "magnetic ground state among collinear orders", "method": {"name": "r²SCAN", "program": "dft", "known_error": "On metals of V to Ni other than oxides and halides in our tests, it told rightly whether a magnet has a net moment or is an antiferromagnet in 82 of 96, made strong magnets' net moments 14% too large on average, and gave moments to 13 of 22 that have no magnetic order. Its competing phases and elements may have used any of our builds. Put on one zero, their energies agreed within 0.13 meV per atom in nine of ten, but about one magnetic run in fifty ended in another state."}, "notes": ["The moments are spins alone, and a site's is that within a sphere whose radius is about 0.4 of its atom's shortest bond.", "A label such as Ni1 counts that element's sites, in the structure's order.", "The values with spin–orbit coupling rest on a further run, with no atom moved and the spins started along c. All the others leave it out.", "Moments that are too large can reverse the polarisation's sign, as they do in iron.", "In our tests r²SCAN made most magnetic metals' net moments too large, a few by over half. A weak moment can be several times too large, and even a large one may not be real."], "caution": "Some of these results are doubtful; see the notes after them.", "values": {"magnetic_order": "ferromagnetic", "kind_of_order_is_decided_in_this_method": true, "net_moment_μB_per_formula_unit": 5.81, "magnetisation_T": 0.58, "site_moments_μB": {"Ni1": 0.97, "Ni2": 0.88, "Ni3": 0.94, "Pt1": 0.41, "Pt2": 0.38}, "spin_polarisation_at_fermi_level_percent": -72, "with_spin_orbit": {"sizes_of_spin_moments_μB": {"Ni": 0.9, "Pt": 0.38}, "net_spin_moment_μB_per_formula_unit": 5.63}, "without_it_on_the_same_k_points": {"sizes_of_spin_moments_μB": {"Ni": 0.92, "Pt": 0.4}, "net_spin_moment_μB_per_formula_unit": 5.79}, "list_of_orders": [{"order": "parallel spins", "energy_meV_per_magnetic_atom": 0}, {"order": "spins opposed in none of the Ni1–Ni3 pairs at 2.62 Å, none of the Ni2–Ni3 pairs at 2.65 Å and all of the Ni2–Ni2 pairs at 2.70 Å (0.4 μB on only half of the Pt)", "energy_meV_per_magnetic_atom": 35}, {"order": "spins opposed in none of the Ni1–Ni3 pairs at 2.62 Å, all of the Ni2–Ni3 pairs at 2.65 Å and none of the Ni2–Ni2 pairs at 2.70 Å (0.2 μB on only half of the Pt)", "energy_meV_per_magnetic_atom": 66}]}, "structure": {"cell": {"a": 8.355, "b": 3.69, "c": 7.968, "beta": 108.91}, "sites": [["Ni", "2a", 0, 0, 0], ["Ni", "4i", 0.0016, 0, 0.3312], ["Ni", "4i", 0.3332, 0, 0.7798], ["Pt", "4i", 0.3332, 0, 0.442], ["Pt", "4i", 0.3445, 0, 0.112]], "relaxed_in": "r²SCAN", "starting_structure": "a calculated one from the Alexandria database"}, "ground_state": {"method": "r²SCAN", "program": "dft", "energy_above_hull_meV_per_atom": 31}, "notes_on_the_results": {"notes": ["By their coarse meshes of k-points, the list's energies can be several meV off.", "The polarisation is averaged over about 0.1 eV, and is negative since it favours the minority spin.", "Another structure of this formula, one from Alexandria in space group I4/mmm, lies 6 meV per atom below the crystal.", "This is the lowest state found from 44 collinear starts. The list's distances and energies, per Ni, are from rougher runs with fewer k-points, on the structure relaxed from parallel spins. With the two compared states relaxed and with the full k-points, the best other state lies 37 meV per Ni higher. The list leaves out further states, from +73 up."]}}